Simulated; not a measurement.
{"formula": "MgCoRuP2", "space_group": "I-4m2", "property": "Mössbauer parameters", "of": {"nucleus": "99Ru"}, "method": {"name": "r²SCAN", "program": "dft", "known_error": "In our tests its isomer shifts missed 11 measured ones by 0.06 mm/s on average, of a range of 1.9."}, "notes": ["The parameters are for atoms at rest. Velocities are for the γ ray of 89.4 keV. The coupling is eQVzz, for the excited level's tabulated quadrupole moment Q of +231 mb (Stone, IAEA, INDC(NDS)-0833, 2021).", "The isomer shift is against Ru metal, from the density at the nucleus by a straight line that is fitted to the measured shifts of 11 sites. Four of those are complex ions, which we calculated in salts of our own choice. We haven't compared this nucleus's calculated couplings with measured ones.", "The remaining notes are on the crystal's structure and ground state.", "r²SCAN puts the magnetic metals Cr, Fe and Co too low in energy beside many of their compounds, so one that has been made can seem unstable, most of all where that element is among its competing phases."], "values": {"sites": {"Ru": {"isomer_shift_mm_per_s": -0.31, "quadrupole_coupling_mm_per_s": -0.15, "Vzz_1e21_V_per_m2": -1.88, "asymmetry": 0, "Vzz_axis": "along c"}}}, "structure": {"cell": {"a": 3.863, "c": 9.194}, "sites": [["Mg", "2a", 0, 0, 0], ["Co", "2c", 0, 0.5, 0.25], ["Ru", "2d", 0, 0.5, 0.75], ["P", "4e", 0, 0, 0.3791]], "relaxed_in": "r²SCAN", "starting_structure": "a calculated one from the Alexandria database"}, "ground_state": {"method": "r²SCAN", "program": "dft", "energy_above_hull_meV_per_atom": 57, "magnetic_order": "none"}, "notes_on_the_results": {"notes": ["By Löwdin's projections, Ru's d orbitals hold 7.69 electrons, and dxy + dx²−y² − (dxz + dyz)/2 − dz² is −0.17, with z along the axis of Vzz. These counts move charge from anions to cations, so they compare only between sites with like neighbours, and to about 0.03 electron. A positive imbalance makes Vzz more positive, but uneven p orbitals, which aren't counted, often outweigh it."]}, "run_times": {"this_property": ["r²SCAN single point with electric field gradients, 2 runs (5 atoms): 26 s (3,087 k-points) and 37 s (5,400 k-points) on 4 vCPUs (AMD EPYC).", "r²SCAN single point (5 atoms, 1,600 k-points): 20 s on 4 vCPUs (AMD EPYC).", "Together these used 5.5 vCPU-minutes."]}}